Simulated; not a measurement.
{"formula": "SrCuZrS3", "space_group": "Cmcm", "property": "band gap", "method": {"name": "HSE06, without phonons or spin–orbit coupling", "program": "dft", "known_error": "In our tests HSE06 left no gap in two magnets that are measured to have one of about 1 eV or more."}, "notes": ["The calculation keeps the crystal's symmetry, so it could miss a gap that needs orbitals or charges to order, or atoms to pair."], "caution": "Some of these results are doubtful; see the notes after them.", "structure": {"cell": {"a": 3.787, "b": 13.066, "c": 9.789}, "sites": [["Sr", "4c", 0, 0.2462, 0.25], ["Cu", "4c", 0, 0.5277, 0.25], ["Zr", "4a", 0, 0, 0], ["S", "4c", 0, 0.9242, 0.25], ["S", "8f", 0, 0.3667, 0.5625]], "relaxed_in": "r²SCAN", "starting_structure": "a calculated one from the Alexandria database"}, "values": {"band_gap_eV": 0.0, "sizes_of_the_largest_moments_within_atomic_spheres_μB": {"Zr": 0.5}}, "ground_state": {"method": "r²SCAN", "program": "dft", "energy_above_hull_meV_per_atom": 105, "band_gap_eV": 0.0, "magnetic_order": "ferromagnetic", "kind_of_order_is_decided_in_this_method": false}, "notes_on_the_results": {"notes": ["It isn't counted as a half-metal in HSE06: the majority spin has a gap of 0.75 eV, but the Fermi level lies at or beyond its lower edge.", "HSE06's run for the gap ends with other moments than the ground state's: the net moment per formula unit goes from 0.46 to 0.99 μB.", "The remaining notes are on the crystal's structure and ground state.", "The magnetic order is undecided, since the lowest states are too close to rank with confidence. DFT often gives a metal weak moments that the real one lacks, so this one's may not be real."]}, "run_times": {"this_property": ["HSE06 single point with band energies (12 atoms, 80 k-points, bands at 2 k-points, spin-polarised): 87 s on 16 vCPUs (AMD EPYC).", "PBEsol+U single point (12 atoms, 12 k-points, spin-polarised): 6 s on 4 vCPUs (Intel Xeon).", "HSE06 single point (12 atoms, 80 k-points, spin-polarised): 67 s on 16 vCPUs (AMD EPYC).", "Together these used 41 vCPU-minutes."]}}